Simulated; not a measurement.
{"step": "CCCCC* → CCC* + C2*", "face": "Al₃Sc(111)", "about": "Part of a survey of atoms and small clusters of C, B, Si and P, some with N or O, which a precursor or co-reactant might leave in the thermal atomic layer deposition of Al3Sc on itself. The slab was cut from the crystal at rev-vdW-DF2's lattice (a = 4.094 Å), and is 7.3 Å thick, with its lowest 50% of atoms held and Al and Sc outermost. In rev-vdW-DF2 it had the lowest surface energy of 9 endings of 5 low-index faces that aren't polar, each in its smallest cell, at chemical potentials midway between those of the film's equilibria with its two neighbouring solids. In rev-vdW-DF2's tests of this slab with Cl, CO and an adatom, a finer k-mesh than the energies' moved an energy of adsorption by up to 0.03 eV (2.3%), a wider cell (where the site was the same) by 0.04 eV (2.8%), and more held layers by 0.11 eV (7.6%), where the percentages are of those energies' mean size.", "method": "Plane-wave PAW DFT in our DFT code. rev-vdW-DF2 made the structures and vibrations, from starts that learned potentials proposed, and r²SCAN+rVV10, optB88-vdW and RPBE are single points on those structures. optB88-vdW is close kin to rev-vdW-DF2, so their agreement shows little, and RPBE has no dispersion, so it binds large fragments too weakly. A star marks what is adsorbed. Each fragment is alone in its cell on a clean face, where a film that grows is crowded and rough. Energies are electronic, with no zero-point energy unless they say so. The slab is Al48Sc16, with its lowest 32 atoms held, in a cell of 1.16 nm² by 22.5 Å, with a dipole correction. Its k-mesh is 2×2 shifted for structures and 3×3 shifted for energies, which are extrapolated from a Gaussian smearing of 0.2 eV. Each energy had a search for lower electronic states. rev-vdW-DF2's also tested for a magnet, and the other methods have spin only where it found one. Wavenumbers are with the slab held still, so by the reduced mass the stretch of a bond to one of its atoms is too low, by up to about half where that atom is much the lighter. Reactants and products are each at their lowest found, and apart, from runs that aren't among those timed here. Atoms count as bonded within 1.22 times the sum of their covalent radii plus 0.1 Å, and hollows of different stacking aren't told apart.", "search": "The learned potential PET-MAD began 18 scans and 40 guesses with the bonds half made, and refined the lowest, which it also tried at 24 other places. Another learned potential climbed from 32 copies of the lowest tops. DFT tried 4 of the lowest paths, and a lower one may exist. Moves between sites and conformers are taken to be faster than the step. One calculator jumped between all these structures, which is the likely cause of any warning on its trajectory's energy.", "known_errors": ["Against 15 barriers of small molecules on Ru, Rh, Ir and NiAl, derived from measurements (three are those of functionals that match molecular beams, one of them RPBE), the mean absolute error was 0.41 eV (46% of the mean size) in rev-vdW-DF2, 0.50 (55%) in r²SCAN+rVV10, 0.35 (39%) in optB88-vdW and 0.16 (18%) in RPBE. On average rev-vdW-DF2 put the 7 from the gas 0.56 eV (77%) too low, the 5 splittings on the surface 0.29 eV (31%) too low and the 3 recombinations 0.28 eV (22%) too high. In rev-vdW-DF2, 29 differences between them of over 0.2 eV (0.87 on average) were 58% off, and 86% had the right sign. So rev-vdW-DF2 missed our pass mark (0.2 eV and 25%, with differences under 50% off and 85% right in sign). RPBE met it. Trends between faces are barely tested. No measured case had a halogen, a precursor or a large ligand, or was on Mo or a silicide.", "No measured case had B, Si, P, a bare cluster or a C–C scission, and the error in an energy of formation grows with each atom.", "A random 162 steps were searched again on PET-MAD alone, about three times as hard and from another seed. In rev-vdW-DF2 its top was over 0.1 eV lower (about 14% of a typical barrier) in 24, and that much higher in 11. Only 10 of the lower ones were converged saddles that lead to the products, and those were at most 0.5 eV lower.", "As a test of the program alone, VASP made r²SCAN+rVV10 single points on the same structures for 1099 steps of smaller fragments without spin. Its barriers differed from our DFT code's by a mean 0.004 eV (0.6% of their mean size), and by at most 0.03."], "outcome": "The top is a saddle that was converged on DFT's forces, with a negative curvature along its mode. DFT relaxations from its two sides gave the structures before and after it. Those could stop at 0.05 eV/Å, so either may be a shelf and no true minimum.", "top_above_the_reactants_eV": {"rev-vdW-DF2": 1.28, "r²SCAN+rVV10": 1.32, "optB88-vdW": 1.14, "RPBE": 1.5, "range": "0.36 eV, 27% of their mean size (0.18 eV without RPBE)"}, "reaction_energy_eV": {"rev-vdW-DF2": -0.21, "r²SCAN+rVV10": -0.28, "optB88-vdW": -0.36, "RPBE": 0.04, "range": "0.40 eV, 180% of their mean size (0.15 eV without RPBE)", "signs": "differ, but only by RPBE's"}, "rates": {"about": "By transition-state theory, at kT/h over the highest in free energy of the top and the two sides, with no tunnelling, diffusion or count of equivalent paths. Where two fragments meet, a constant is per site, and is to be multiplied by both coverages. The adsorbate's atoms vibrate harmonically on a rigid slab, with imaginary modes and those under 50 cm⁻¹ raised to that, which understates the entropy of what is loosely bound.", "°C": [200, 300, 400], "forward": {"rev-vdW-DF2_zero_point_change_to_the_top_eV": -0.06, "rev-vdW-DF2_prefactor_over_the_top_at_300_°C_per_s": "7.8e+12", "log10_rate_constant_per_s": {"rev-vdW-DF2": [-0.2, 2.1, 3.8], "r²SCAN+rVV10": [-0.6, 1.8, 3.5], "optB88-vdW": [1.3, 3.4, 4.8], "RPBE": [-2.5, 0.2, 2.1], "range": [3.8, 3.2, 2.7], "range_without_RPBE": [1.9, 1.6, 1.3]}}, "backward": {"rev-vdW-DF2_zero_point_change_to_the_top_eV": -0.04, "rev-vdW-DF2_prefactor_over_the_top_at_300_°C_per_s": "1.5e+13", "log10_rate_constant_per_s": {"rev-vdW-DF2": [-2.4, 0.4, 2.3], "r²SCAN+rVV10": [-3.6, -0.6, 1.5], "optB88-vdW": [-2.5, 0.3, 2.2], "RPBE": [-2.0, 0.7, 2.6], "range": [1.6, 1.3, 1.1], "range_without_RPBE": [1.2, 1.0, 0.8]}}}, "in_rev-vdW-DF2": {"apart": {"CCCCC*": "C to 2 Al and 1 Sc (×2); C to 1 Al; C to 1 Al and 1 Sc; C to 1 Sc", "C2*": "C to 2 Al and 2 Sc (×2)", "CCC*": "C to 2 Al and 1 Sc (×2); C to 1 Sc"}, "along_the_path": {"before": {"eV_against_the_top_on_the_structures_mesh": -0.45, "parting_C3–C4_Å": 1.47, "bonded": "C to 2 Al and 1 Sc (×3); C to 1 Sc; C to 1 Al and 1 Sc"}, "top": {"eV_against_the_top_on_the_structures_mesh": 0.0, "parting_C3–C4_Å": 1.97, "bonded": "C to 2 Al and 1 Sc; C to 1 Sc; C to 1 Al and 1 Sc; C to 2 Al and 2 Sc (×2)"}, "after": {"eV_against_the_top_on_the_structures_mesh": -1.35, "parting_C3–C4_Å": 3.01, "bonded": "C to 2 Al and 1 Sc (×2); C to 1 Sc; C to 2 Al and 2 Sc (×2)"}}, "at_the_top": {"bonds_to_the_slab_Å": {"C1–Al(s)": [2.07, 2.1], "C1–Sc(s)": [2.31], "C2–Sc(s)": [2.21], "C3–Al(s)": [1.94], "C3–Sc(s)": [2.37], "C4–Al(s)": [1.94, 2.28], "C4–Sc(s)": [2.76, 2.76], "C5–Al(s)": [2.0, 2.04], "C5–Sc(s)": [2.27, 2.66]}, "own_bonds_Å": {"C1–C2": 1.33, "C2–C3": 1.33, "C4–C5": 1.37}, "bader_charge_e": -4.88, "bader_charges_e": {"C1": -1.25, "C2": -0.38, "C3": -0.77, "C4": -0.97, "C5": -1.51}, "work_function_eV": {"clean": 4.43, "with_it": 4.54}, "d_band_centre_of_the_bonded_atoms_when_clean_eV": 1.94, "largest_move_of_a_slab_atom_Å": 1.21, "wavenumbers_cm-1": "417i 170 182 281 321 351 384 391 506 542 616 693 1201 1257 1603", "structure_Å": "C1 0.00 0.00 1.35; C2 -0.38 1.19 1.81; C3 -0.80 2.45 1.71; C4 -2.28 2.74 0.44; C5 -2.58 4.07 0.28; Sc(s) 0.14 1.62 -0.30; Al(s) -1.29 -1.11 0.16; Al(s) 1.54 -0.95 0.30; Al(s) -0.70 4.27 1.04; Sc(s) -2.68 3.25 -2.25; Al(s) -2.86 1.04 -0.28; Sc(s) -2.69 6.31 -0.09; Al(s) -4.55 4.17 -0.08"}}, "doubts": ["Some of these results are doubtful; see the notes after them."], "notes_on_the_results": {"doubts": ["C2* moves an atom of the slab by 0.87 Å, so it doesn't simply lie on the face as that was cut.", "The top moves an atom of the slab by 1.21 Å, so it doesn't simply lie on the face as that was cut."]}, "run_times": ["a search for a fragment's poses with the learned potential PET-MAD (69 atoms): 606 s on 16 vCPUs (Intel Xeon).", "a search for a step's saddles with the learned potential PET-MAD (69 atoms): 487 s on 16 vCPUs (Intel Xeon).", "rev-vdW-DF2 search for a saddle and its ends in our DFT code, with the learned potential PET-MAD choosing the steps, 2 runs (69 atoms): 402 to 597 s each on 16 vCPUs (AMD EPYC, Intel Xeon).", "rev-vdW-DF2 relaxation of a slab in our DFT code (64 atoms): 17 s on 16 vCPUs (AMD EPYC).", "rev-vdW-DF2 single point on a slab in our DFT code, with a search for lower electronic states, 3 runs (64 to 69 atoms): 12 to 148 s each on 16 vCPUs (AMD EPYC).", "r²SCAN+rVV10 single point on a slab in our DFT code, with a search for lower electronic states, 2 runs (64 to 69 atoms): 69 to 84 s each on 16 vCPUs (AMD EPYC).", "optB88-vdW single point on a slab in our DFT code, with a search for lower electronic states, 2 runs (64 to 69 atoms): 29 to 41 s each on 16 vCPUs (AMD EPYC, Intel Xeon).", "RPBE single point on a slab in our DFT code, with a search for lower electronic states, 2 runs (64 to 69 atoms): 23 to 25 s each on 16 vCPUs (AMD EPYC, Intel Xeon).", "searches for saddles and their ends with a learned potential, and not DFT (69 atoms): 12 s on one shared H100.", "rev-vdW-DF2 force constants of an adsorbate by finite differences in our DFT code (69 atoms): 252 s on 16 vCPUs (AMD EPYC)."]}